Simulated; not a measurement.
{"formula": "EuCo2As2", "space_group": "I4/mmm", "property": "plasma frequency and Fermi velocity", "method": {"name": "r²SCAN", "program": "The DFT code and BoltzTraP2 26.3.1", "known_error": "In our tests on 28 metals, its plasma frequencies missed the measured ones by 13% in the median and were mostly too high, most of all in the magnets Fe and FeSn, at 1.7 and 2.6 times the measured."}, "notes": ["BoltzTraP2 interpolated the bands from 264 irreducible k-points. The sums over the Fermi surface are at 300 K, without spin–orbit coupling. The plasma frequency is Drude's, unscreened. All electrons are taken to have one mean free path λ, which isn't calculated. Correlations that make electrons heavier are left out.", "These are the figures of the magnetic order that is given, and can change much with that order.", "The remaining notes are on the crystal's structure and ground state.", "r²SCAN puts Eu's filled 4f levels too high, which narrows the gap of a compound of divalent Eu or closes it, and its volume can be 5% too small.", "r²SCAN can give a metal moments that are too large, or that the real one lacks, and can choose the wrong order."], "structure": {"cell": {"a": 4.023, "c": 10.389}, "sites": [["Eu", "2a", 0, 0, 0], ["Co", "4d", 0, 0.5, 0.25], ["As", "4e", 0, 0, 0.3603]], "relaxed_in": "r²SCAN", "starting_structure": "a calculated one from the Materials Project"}, "values": {"plasma_frequency_eV": 3.54, "rms_fermi_velocity_1e5_m_per_s": 3.99, "resistivity_times_mean_free_path_1e-16_ohm_m2": 16.0, "lowest_plasma_frequency_eV": 3.31, "highest_plasma_frequency_eV": 3.97, "resistivity_times_mean_free_path_along_best_axis_1e-16_ohm_m2": 13.3, "resistivity_times_mean_free_path_along_worst_axis_1e-16_ohm_m2": 17.8, "spin_polarisation_of_current_percent": 33}, "ground_state": {"method": "r²SCAN", "program": "dft", "energy_above_hull_meV_per_atom": 0, "magnetic_order": "ferromagnetic"}, "notes_on_the_results": {"notes": ["The plasma frequency is 3.31 eV in the ab plane and 3.97 along c, with a root mean square of 3.54.", "The resistivity times λ is 17.8 × 10⁻¹⁶ Ω m² in the ab plane and 13.3 along c, with a harmonic mean of 16.0.", "The mean plasma frequency is 2.89 eV for the majority spin and 2.05 eV for the minority spin, which add in squares. In these sums the two spins have 0.32 and 0.19 states per eV and atom, with root-mean-square velocities of 4.11 and 3.79 × 10⁵ m/s. With one relaxation time, the current's spin polarisation is 33%, in favour of the majority spin."]}, "run_times": {"this_property": ["r²SCAN single point with band energies (5 atoms, 1,125 k-points, bands at 89 k-points, spin-polarised): 18 s on 4 vCPUs (AMD EPYC).", "r²SCAN single point with band energies, 2 runs (5 atoms, 1,125 k-points, spin-polarised): 14 s (bands at 264 k-points) and 14 s (bands at 320 k-points) on 16 vCPUs (AMD EPYC).", "BoltzTraP2, band interpolation and Boltzmann transport, 2 runs (5 atoms, 16 bands): 12 s (89 irreducible k-points) and 12 s (264 irreducible k-points) on 4 vCPUs (Intel Xeon).", "Together these used 10 vCPU-minutes."]}}